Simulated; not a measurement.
{"formula": "CsTlO2", "space_group": "R-3m", "property": "Bader charges", "method": {"name": "r²SCAN, with Bader's analysis of the density", "program": "our DFT code", "known_error": "In our tests on over 100 crystals, our DFT code's and VASP's mean charges of an element differed by 0.01 e in the median, and by about 0.3 e at most, in perchlorates, where our DFT code's match a calculation with all the electrons."}, "notes": ["A Bader charge is not an oxidation state: in a salt it's usually smaller, and in an alloy it also counts how the atoms share the space.", "Our own script averages the atoms' charges, and gives any maximum of the density on a bond between two like atoms of a non-metal or metalloid to those atoms.", "The values leave out spin–orbit coupling.", "The remaining notes are on the crystal's structure and ground state.", "The gap in r²SCAN is typically 20 to 30% too narrow, by our tests."], "structure": {"cell": {"a": 3.551, "c": 20.112}, "sites": [["Cs", "3a", 0, 0, 0], ["Tl", "3b", 0, 0, 0.5], ["O", "6c", 0, 0, 0.2237]], "relaxed_in": "r²SCAN", "starting_structure": "a calculated one from the Materials Cloud three-dimensional crystals database, as copied in the data set Massive Atomic Diversity"}, "values": {"mean_charges_e": {"Cs": 0.82, "Tl": 1.49, "O": -1.15}, "mean_basin_volumes_Å3": {"Cs": 27.9, "Tl": 17.1, "O": 14.1}}, "ground_state": {"method": "r²SCAN", "program": "our DFT code", "energy_above_hull_meV_per_atom": 26, "magnetic_order": "none"}, "notes_on_the_results": {"notes": ["The remaining notes are on the crystal's structure and ground state.", "The crystal lies 26 meV per atom above another structure of this formula, one from OQMD in space group C2/c."]}, "run_times": {"this_property": ["Our DFT code, r²SCAN single point with Bader charges (4 atoms, 578 k-points): 5 s on 4 vCPUs (AMD EPYC)."]}}